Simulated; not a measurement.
{"formula": "CsCeSeS", "space_group": "P-6m2", "property": "orbital make-up of the electronic states", "method": {"name": "r²SCAN+rVV10, with Löwdin's projections of the states", "program": "our DFT code", "known_error": "In our tests on 61 crystals, our DFT code and VASP agreed within 0.05 eV on a centre and 1 point on a share nine times in ten, but another choice of orbitals often changes a share by 10 to 60% of itself, and typically moves a centre by 0.1 eV, or by 0.3 for an early metal's d and 0.7 for a metal's p."}, "notes": ["Our DFT code projects the states on free atoms' orbitals, made orthogonal by Löwdin's method, and our own script averages over energy, so counts and shares are approximate.", "A shell's centre is the mean energy of the middle 80% of its filled states, over all its element's atoms, and its marks are the means around their 10% and 90% points. Its count includes its share of the bonds, so a formally empty shell has one too.", "Energies are from the valence-band top, and states are counted down to −12 eV, or −17 for Cs 5p, Ce 5d, Se 4p and S 3p. A shell may have gaps between its marks, so its centre is a mean and needn't be a level. Weight in a distant band can pull a mark far out, and the centre too.", "The shares of the highest filled and the lowest empty state are means over any states that are degenerate with them. Those within 0.3 eV can differ, since a flatter band nearby can outweigh that state.", "The rest of the states lies in shells that aren't named, such as most elements' outer s, or in no orbital, as between the atoms. Most metals' empty p shells aren't projected on, so their neighbours' counts and shares take in part of that weight.", "The empty d shell of Cs isn't projected on, so the other atoms' shares take in part of that weight.", "The d shell of Ce is wide enough to take in part of the neighbours' states, so its weight in the filled states can be too high.", "These states are calculated without spin–orbit coupling, which would split Ce 4f, Cs 5p and Se 4p.", "The remaining notes are on the crystal's structure and ground state.", "r²SCAN leaves the 4f electron of trivalent Ce at the Fermi level, which can make an insulator a metal. A partly filled 4f shell has several states in r²SCAN, and a calculation can end in one that is up to 0.1 eV per atom above the lowest.", "Beside the open 4f shell of trivalent Ce, Eu or Yb, the gap in r²SCAN+rVV10 usually opens at the 4f levels, and was 4 to 8 times too narrow in our tests on five oxides.", "r²SCAN+rVV10 can choose the wrong magnetic order, or give one to a crystal that really has none."], "caution": "The crystal's structure or ground state is in some doubt; see the notes after the results.", "values": {"filled_shells": {"Cs 5p": {"electrons_per_atom": 6.0, "centre_eV": -9.53, "lower_mark_eV": -9.9, "upper_mark_eV": -9.3}, "Ce 5d": {"electrons_per_atom": 1.7, "centre_eV": null, "lower_mark_eV": null, "upper_mark_eV": -2.4}, "Ce 4f": {"electrons_per_atom": 1.2, "centre_eV": -0.27, "lower_mark_eV": -2.2, "upper_mark_eV": 0.0}, "Se 4p": {"electrons_per_atom": 4.8, "centre_eV": -2.57, "lower_mark_eV": -3.5, "upper_mark_eV": -2.0}, "S 3p": {"electrons_per_atom": 4.9, "centre_eV": -3.0, "lower_mark_eV": -3.7, "upper_mark_eV": -2.1}}, "shares_within_0.3_eV_of_the_valence_band_top_percent": {"Ce 4f": 99}, "shares_within_0.3_eV_of_the_conduction_band_bottom_percent": {"Ce 4f": 84, "Ce 5d": 10, "Se 4p": 1, "S 3p": 1, "the rest": 4}, "shares_of_the_highest_filled_state_percent": {"Ce 4f": 100}, "shares_of_the_lowest_empty_state_percent": {"Ce 5d": 66, "S 3p": 3, "Se 4p": 2, "Ce 4f": 1, "the rest": 29}, "other_spins_edge_below_the_valence_band_top_eV": 1.77, "other_spins_edge_above_the_conduction_band_bottom_eV": 0.14, "top_and_bottom_have_opposite_spins": false}, "structure": {"cell": {"a": 4.326, "c": 16.322}, "sites": [["Cs", "1a", 0, 0, 0], ["Cs", "1d", "1/3", "2/3", 0.5], ["Ce", "2i", "2/3", "1/3", 0.2422], ["Se", "2g", 0, 0, 0.3425], ["S", "2h", "1/3", "2/3", 0.1525]], "relaxed_in": "r²SCAN+rVV10", "starting_structure": "a calculated one from the Open Quantum Materials Database"}, "ground_state": {"method": "r²SCAN+rVV10", "program": "our DFT code", "energy_above_hull_meV_per_atom": 3, "magnetic_order": "ferromagnetic", "kind_of_order_is_decided_in_this_method": false}, "notes_on_the_results": {"notes": ["Part of Ce 5d lies far down, among the s bands, which pull its lower mark down to −12.2 eV, and can pull its centre too, which comes out at −3.99 eV, so neither is given as a value.", "The highest energy at which Cs 5p holds most of the states is −9.18 eV, and the next band begins 5.00 eV above that.", "The remaining notes are on the crystal's structure and ground state.", "The magnetic order is undecided, since the lowest states are too close to rank with confidence.", "The gap depends on the order: in r²SCAN+rVV10 and on the same k-points, another state, with opposed spins and no net moment, has a gap that is 0.08 eV wider."]}, "run_times": {"this_property": ["Our DFT code, r²SCAN+rVV10 single point with density of states (8 atoms, 192 k-points, 900-point k-mesh for the density of states, spin-polarised): 60 s on 16 vCPUs (Intel Xeon)."]}}